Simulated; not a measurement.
{"material": "I4/mmm WSi₂(001) on Fm-3m ZrN(100)", "family": "joints between two conductors", "design": {"substrate": "ZrN", "film": "WSi2", "fit": 1}, "method": "One abrupt interface between two stoichiometric slabs in vacuum, at 0 K, with the film strained to the substrate. Indices are on the axes of each space group's standard setting. Each crystal was relaxed beforehand in r²SCAN+rVV10 in VASP. The learned potential PET-MAD ranked its faces and endings, and with D3 chose the arrangement, and but for magnetic metals and some other magnets set the film's thinning and inner displacements and each slab's far face, which DFT holds as they are. r²SCAN+rVV10 in our DFT code (PAW, 480 eV, dipole correction) relaxed up to 6 Å on each side of the interface, and the same atoms of each slab alone, for up to three pairs of endings. The values are those of the pair with the highest work of separation less the cost of its two cuts, which is the potential's less what the bare slabs gain in DFT.", "check_against_measurements": {"summary": "The works were compared with published values for 30 pairs. The 6 pairs of solid elements, whose values rest on estimated surface energies, were 0.27 J/m² off (root mean square), but the 24 of a metal on a carbide, nitride or boride, mostly measured as liquid drops and then raised by 28% (the median by which the solid metals' calculated surface energies exceed their liquids' measured surface tensions), were 1.3 J/m² too high on average, and their differences hardly beat predicting none (1.15 against 1.26 J/m²). The work functions of 41 faces, nearly all of elements, were 0.31 eV off, and 0.11 eV too low on average. Works between other compounds, and the distance, are unchecked. About a fifth of the library was added after this comparison: most of its magnets, ordered alloys and semimetals, every crystal of over 24 atoms, and those with Pr, Nd or a noble gas.", "properties": {"work of separation": {"bar": "missed, with an error in a change of 1.18 J/m², against a bar of 0.45 and 1.44 for predicting no change", "least_change_taken_as_resolved": "1.45 J/m²"}, "contact potential": {"bar": "missed, with an error in a change of 0.41 eV, against a bar of 0.30 and 0.82 for predicting no change", "least_change_taken_as_resolved": "0.45 eV"}}}, "warnings": ["Nothing tests how far the two crystals would react in time, or whether this interface could be grown. Other faces, endings or oxygen contents can give very different values."], "substrate": {"formula": "ZrN", "space_group": "Fm-3m", "lattice_lengths_A": [4.58, 4.58, 4.58], "face": "(100)", "cells_in_the_ending": 1, "outer_planes_before_relaxing": "ZrN, ZrN at 2.3 Å", "on_the_relaxed_bare_face": "each element's outermost atom lies at a depth of 0.0 Å for N and 0.2 Å for Zr", "bare_work_function_eV": 2.18}, "film": {"formula": "WSi2", "space_group": "I4/mmm", "lattice_lengths_A": [3.204, 3.204, 7.795], "face": "(001)", "cells_in_the_ending": 1, "outer_planes_before_relaxing": "Si, W at 1.3 Å, Si at 2.6 Å", "on_the_relaxed_bare_face": "each element's outermost atom lies at a depth of 0.0 Å for Si and 1.2 Å for W", "note": "The lattice lengths are the unstrained crystal's, and the bare levels the strained film's.", "bare_work_function_eV": 4.55}, "fit": "1 cell of WSi₂(001) on 1 of ZrN(100), with [010] along [011], in 10.5 Å² and 21 atoms; the film is strained by +1.1% and +1.1% in the plane and −0.2% along its normal", "values": {"work_of_separation_J_per_m2": 3.15, "shortest_distance_across_A": 1.83, "contact_potential_eV": 2.38}, "standard_errors": {}, "definitions": {"work_of_separation_J_per_m2": "The energy to part the interface into two relaxed slabs, with the film still strained.", "shortest_distance_across_A": "The shortest distance between an atom of the substrate and one of the film.", "contact_potential_eV": "The film's work function less the substrate's, on the bare faces that join."}, "search": ["the learned potential PET-MAD, with D3's dispersion, relaxed 32 placings, and has a work of separation of 3.16 J/m² for this one", "ZrN ends, before relaxing and in one cell of its face, in ZrN, ZrN at 2.3 Å", "WSi₂ ends, before relaxing and in one cell of its face, in Si, W at 1.3 Å, Si at 2.6 Å"], "other_endings": [], "bonding": "shortest distance across 1.83 Å (Si–N, the film's atom first); contacts within 1.17 times their covalent radii and 0.7 Å of both atoms' shortest: Si–N 9.5 per nm² at 1.83 Å, W–Zr 9.5 per nm² at 3.14 Å", "structure": {"cell_A": [[3.239, 0.0, 0.0], [0.0, 3.239, 0.0], [0.0, 0.0, 38.4]], "symbols": "Zr N Zr N Zr N Zr N Zr N Zr N Si W Si Si W Si Si W Si", "substrate_atoms": 12, "positions_from_the_learned_potential_A": [[1.62, 1.62, 7.61], [0.0, 0.0, 7.41], [3.24, 3.24, 9.8], [1.62, 1.62, 9.76], [1.62, 1.62, 12.07], [3.24, -0.0, 12.07], [0.0, 0.0, 14.36], [1.62, 1.62, 14.36], [1.62, 1.62, 16.63], [0.0, 3.24, 16.66], [3.24, 0.0, 18.91], [1.62, 1.62, 18.98], [1.62, 1.62, 30.99], [0.0, 3.24, 29.74], [1.62, 1.62, 28.49], [0.0, 3.24, 27.19], [1.62, 1.62, 25.91], [0.0, 0.0, 24.62], [1.62, 1.62, 23.32], [0.0, 3.24, 22.04], [1.62, 1.62, 20.83]], "relaxed_positions_A": [[1.62, 1.62, 7.61], [0.0, 0.0, 7.41], [3.24, 3.24, 9.8], [1.62, 1.62, 9.76], [1.62, 1.62, 12.07], [3.24, 0.0, 12.07], [0.0, 0.0, 14.36], [1.62, 1.62, 14.36], [1.62, 1.62, 16.64], [0.0, 3.24, 16.62], [3.24, -0.0, 18.87], [1.62, 1.62, 18.98], [1.62, 1.62, 31.0], [0.0, 3.24, 29.75], [1.62, 1.62, 28.5], [0.0, 3.24, 27.2], [1.62, 1.62, 25.92], [-0.0, 0.0, 24.63], [1.62, 1.62, 23.32], [0.0, 3.24, 22.01], [1.62, 1.62, 20.81]], "largest_force_eV_per_A": 0.029}, "run_times": ["structure search with the learned potential PET-MAD and D3 (21 atoms): 91 s on 16 vCPUs (AMD EPYC).", "r²SCAN+rVV10 relaxation of a slab in our DFT code, 3 runs (9 to 21 atoms): 19 to 50 s each on 16 vCPUs (AMD EPYC).", "r²SCAN+rVV10 single point of a slab in our DFT code, 3 runs (9 to 21 atoms): 14 to 33 s each on 16 vCPUs (AMD EPYC)."]}